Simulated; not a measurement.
{"formula": "Sc2VO4(AsO4)", "space_group": "I-4m2", "property": "electronic permittivity and Born charges", "method": {"name": "HSE06 perturbation theory, with the ions held, on the structure from r²SCAN", "program": "dft", "known_error": "In our tests of HSE06 on 19 crystals without moments, the electronic permittivity was typically 2% from the measured one, and at worst 35% too low."}, "notes": ["The indices and the reflectance, at normal incidence, hold well below the gap and above the vibrations, and the polarisability is by Clausius and Mossotti's relation. A single permittivity is a mean over directions, and the single index and the reflectance follow from the mean electronic permittivity. The principal indices are listed lowest first, and the birefringence is their spread.", "Tensors have x along a and y in the plane of a and b, and a Born tensor is that of the atom at its site's listed position, with a row for each direction of the field. An element's sites are numbered in the structure's order.", "The structure's stability wasn't tested in HSE06.", "The remaining notes are on the crystal's structure and ground state.", "In our tests on thirteen oxides of pentavalent V, the gap in r²SCAN was from 13% narrower than the measured one to 30% wider, and more often wider."], "values": {"electronic_permittivity": 3.95, "refractive_index": 1.99, "principal_refractive_indices": [1.928, 1.928, 2.097], "birefringence": 0.169, "reflectance_below_the_gap": 0.109, "electronic_polarisability_Å3_per_formula_unit": 16.5, "electronic_permittivity_tensor": [[3.72, 0, 0], [0, 3.72, 0], [0, 0, 4.4]], "born_charges_e": [{"site": "Sc1", "mean": 4.14, "tensor": [[3.88, 0, 0], [0, 3.88, 0], [0, 0, 4.67]]}, {"site": "Sc2", "mean": 4.53, "tensor": [[4.68, 0, 0], [0, 4.68, 0], [0, 0, 4.25]]}, {"site": "V", "mean": 4.18, "tensor": [[3.58, 0, 0], [0, 3.58, 0], [0, 0, 5.37]]}, {"site": "As", "mean": 3.78, "tensor": [[3.6, 0, 0], [0, 3.6, 0], [0, 0, 4.15]]}, {"site": "O1", "mean": -2.15, "tensor": [[-3.11, 0, -1.21], [0, -0.83, 0], [-1.29, 0, -2.49]]}, {"site": "O2", "mean": -2.01, "tensor": [[-2.77, 0, -0.56], [0, -1.15, 0], [-0.43, 0, -2.12]]}]}, "structure": {"cell": {"a": 6.753, "c": 6.119}, "sites": [["Sc", "2a", 0, 0, 0], ["Sc", "2c", 0, 0.5, 0.25], ["V", "2b", 0, 0, 0.5], ["As", "2d", 0, 0.5, 0.75], ["O", "8i", 0.1915, 0, 0.6806], ["O", "8i", 0.3123, 0, 0.0687]], "relaxed_in": "r²SCAN", "starting_structure": "a calculated one, made by putting other elements into a structure from the Materials Project or the Crystallography Open Database and relaxing it with the learned potential PET-OMat"}, "ground_state": {"method": "r²SCAN", "program": "dft", "energy_above_hull_meV_per_atom": 1, "magnetic_order": "none"}, "run_times": {"this_property": ["HSE06 single point (12 atoms, 3×3×3 k-mesh): 10 s on 16 vCPUs (AMD EPYC).", "HSE06 DFPT permittivity and Born charges with their ground state (12 atoms, 3×3×3 k-mesh, further k-points of its own for the field's response): 29 s on 16 vCPUs (AMD EPYC).", "Together these used 10 vCPU-minutes."]}}